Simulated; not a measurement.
{"formula": "CaCuO2", "space_group": "Cmcm", "property": "orbital make-up of the electronic states", "method": {"name": "r²SCAN+U (U = 3 eV on Cu), with Löwdin's projections of the states", "program": "our DFT code", "known_error": "In our tests on eleven compounds of Cr to Ni, VASP's U, which acts on other orbitals than our DFT code's, gave the d states 1 to 9 points more of the valence edge, in one made the lowest empty state another band's, and moved the d states' centre up by up to 0.4 eV and the anion's p down by up to 0.6 in the five where those were compared, while another choice of orbitals often changes a share by 10 to 60% of itself."}, "notes": ["Our DFT code projects the states on free atoms' orbitals, made orthogonal by Löwdin's method, and our own script averages over energy, so counts and shares are approximate.", "A shell's centre is the mean energy of the middle 80% of its filled states, over all its element's atoms, and its marks are the means around their 10% and 90% points. Its count includes its share of the bonds, so a formally empty shell has one too.", "What a shell has below the lowest energy that is counted, as in the 2s bands of N, O and F, is left out, so its count can be short.", "Energies are from the valence-band top, and states are counted down to −12 eV. A shell may have gaps between its marks, so its centre is a mean and needn't be a level. Weight in a distant band can pull a mark far out, and the centre too.", "The U lowers the filled states of the shell that it acts on and raises the empty ones, so these figures depend on its size.", "The shares of the highest filled and the lowest empty state are means over any states that are degenerate with them. Those within 0.3 eV can differ, since a flatter band nearby can outweigh that state.", "The rest of the states lies in shells that aren't named, such as most elements' outer s, or in no orbital, as between the atoms. Most metals' empty p shells aren't projected on, so their neighbours' counts and shares take in part of that weight.", "The empty d shell of Ca is projected on for the shares, and not for the counts.", "The d shell of Ca is wide enough to take in part of the neighbours' states, so its weight in the filled states can be too high.", "The remaining notes are on the crystal's structure and ground state.", "In our tests on ten oxides and oxychlorides of divalent Cu, the gap in r²SCAN with a U missed measured ones by 0.4 eV on average, and was from 1.0 too narrow to 0.4 too wide.", "r²SCAN+U can choose the wrong magnetic order, or give one to a crystal that really has none."], "caution": "The crystal's structure or ground state is in some doubt; see the notes after the results.", "structure": {"cell": {"a": 3.296, "b": 15.853, "c": 3.825}, "sites": [["Ca", "4c", 0, 0.1722, 0.25], ["Cu", "4c", 0, 0.4376, 0.25], ["O", "4c", 0, 0.3166, 0.25], ["O", "4c", 0, 0.5595, 0.25]], "relaxed_in": "r²SCAN+U (U = 3 eV on Cu)", "starting_structure": "a calculated one from the Alexandria database"}, "values": {"filled_shells": {"Cu 3d": {"electrons_per_atom": 9.2, "centre_eV": -3.93, "lower_mark_eV": -5.9, "upper_mark_eV": -1.7}, "O 2p": {"electrons_per_atom": 5.3, "centre_eV": -2.7, "lower_mark_eV": -5.6, "upper_mark_eV": -1.0}}, "shares_within_0.3_eV_of_the_valence_band_top_percent": {"O 2p": 69, "Cu 3d": 25, "Ca 3d": 2, "the rest": 4}, "shares_within_0.3_eV_of_the_conduction_band_bottom_percent": {"Cu 3d": 56, "O 2p": 35, "Ca 3d": 3, "the rest": 6}, "shares_of_the_highest_filled_state_percent": {"O 2p": 71, "Cu 3d": 24, "Ca 3d": 2, "the rest": 3}, "shares_of_the_lowest_empty_state_percent": {"Cu 3d": 61, "O 2p": 30, "Ca 3d": 3, "the rest": 6}}, "ground_state": {"method": "r²SCAN+U", "program": "our DFT code", "energy_above_hull_meV_per_atom": 18, "magnetic_order": "antiferromagnetic"}, "notes_on_the_results": {"notes": ["The remaining notes are on the crystal's structure and ground state.", "Another structure of this formula, one from the Materials Project in space group P4/mmm, lies 5 meV per atom below the crystal.", "The electrons with a U may settle in several states, and this is the lowest that a search found in this cell."]}, "run_times": {"this_property": ["Our DFT code, r²SCAN+U single point with density of states, 2 runs (16 atoms, 100 k-points, 847-point k-mesh for the density of states, spin-polarised): 37 to 52 s each on 16 vCPUs (AMD EPYC).", "Of these, the runs added for the analysis of the shells (methods run: r²SCAN+U) used 14 vCPU-minutes.", "Of these, the runs added for the analysis of the band edges (methods run: r²SCAN+U) used 9.9 vCPU-minutes.", "A calculation may also rest on runs that weren't added for it."]}}